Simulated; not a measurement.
{"formula": "Mg3FeO4", "space_group": "P2_1/m", "property": "band gap and magnetic moments under pressure", "method": {"name": "r²SCAN+U (U = 2.5 eV on Fe), from cells of slightly less and more volume with the shape and atoms relaxed, at 0 K", "program": "dft", "known_error": "In our tests of r²SCAN on nine mostly stiff crystals without moments, the gap's dE/d ln V was on average 1.0 eV from the measured one and its dE/dP 7 meV per GPa, though a soft crystal's error per GPa can be many times that, and those tests say nothing of a magnet's slopes."}, "notes": ["The remaining notes are on the crystal's structure and ground state.", "The crystal's structure is within 0.1 Å of space group C2/m.", "In our tests on oxides, the gap in r²SCAN with a U missed measured ones by 0.5 eV on average, and was about as often too wide as too narrow.", "r²SCAN+U can choose the wrong magnetic order, or give one to a crystal that really has none.", "With a U, an order of the d orbitals can distort a crystal far more than it really does."], "caution": "Some of these results are doubtful; see the notes after them.", "values": {"gap_slope_with_pressure_meV_per_GPa": null, "gap_slope_with_log_volume_eV": null, "least_direct_gap_slope_with_log_volume_eV": null, "log_moment_slope_with_log_volume": -0.01, "hydrostatic_bulk_modulus_GPa": 157}, "measured": ["Measured on Mg3FeO4 (alloy, Fm-3m): bulk modulus 162 GPa (X-ray diffraction in a diamond anvil cell at 300 K).", "Measured on Mg0.75Fe0.25O (alloy, Fm-3m): bulk modulus 160 GPa (300 K, spin-crossover EOS refit)."], "structure": {"cell": {"a": 5.155, "b": 3.009, "c": 10.059, "beta": 101.44}, "sites": [["Mg", "2e", 0.0096, 0.25, 0.2461], ["Mg", "2e", 0.2498, 0.25, 0.0001], ["Mg", "2e", 0.4898, 0.25, 0.7544], ["Fe", "2e", 0.7477, 0.25, 0.5002], ["O", "2e", 0.1073, 0.25, 0.6338], ["O", "2e", 0.3923, 0.25, 0.3652], ["O", "2e", 0.6304, 0.25, 0.1228], ["O", "2e", 0.8697, 0.25, 0.8771]], "relaxed_in": "r²SCAN+U (U = 2.5 eV on Fe)", "starting_structure": "a calculated one from the Materials Project"}, "ground_state": {"method": "r²SCAN+U", "program": "dft", "energy_above_hull_meV_per_atom": 12, "band_gap_eV": 2.48, "magnetic_order": "antiferromagnetic"}, "notes_on_the_results": {"notes": ["With 2% less and more volume (steps of 0.02 in ln V), and the shape and atoms relaxed, in the same magnetic order, the pressure changes by +3.09 and −3.19 GPa, which is a bulk modulus of 157 GPa. Each 1% of volume changes a by 0.31%, b by 0.39% and c by 0.36%, and the angles too.", "The r²SCAN+U gap changes by −117 meV when squeezed and by +51 meV when stretched. Those make no single slope. The squeezed side alone gives a dE/d ln V of 5.85 eV and the stretched side 2.53, and neither counts as a result.", "The least direct gap changes by −118 meV when squeezed and by +50 meV when stretched. Those make no single slope. The squeezed side alone gives a dE/d ln V of 5.91 eV and the stretched side 2.52, and neither counts as a result.", "The integral of the spin density's size, which is 0.49 μB per atom, changes by +0.09% when squeezed and by +0.05% when stretched, so d ln m/d ln V is −0.01.", "The remaining notes are on the crystal's structure and ground state.", "The crystal's relaxation began in space group C2/m with 8 atoms in the primitive cell, and didn't keep that symmetry.", "The lowest calculated mixture of competing phases rests on the fitted energy of Fe, with which that metal's compounds are usually off by 0.1 eV for each of its atoms, and seldom by over 0.3. Alloys and other metal-rich compounds of Fe are left out in r²SCAN+U, and one of them might lower the mixture."]}, "run_times": {"this_property": ["r²SCAN+U relaxation in a fixed cell, 11 runs (32 atoms, 126 k-points, spin-polarised): from 1.7 min (1 step) to 9.7 min (6 steps) on 16 vCPUs (AMD EPYC), summing to 47 min.", "r²SCAN+U single point with band energies, 3 runs (32 atoms, 126 k-points, spin-polarised): from 40 s (bands at 58 k-points) to 61 s (bands at 51 k-points) on 16 vCPUs (AMD EPYC), summing to 2.6 min.", "Together these used 13 vCPU-hours."]}}